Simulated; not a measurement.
{"formula": "CaMn3(CO3)4", "space_group": "R32", "property": "orbital make-up of the electronic states", "method": {"name": "r²SCAN+U (U = 1.7 eV on Mn), with Löwdin's projections of the states", "program": "our DFT code", "known_error": "In our tests on eleven compounds of Cr to Ni, VASP's U, which acts on other orbitals than our DFT code's, gave the d states 1 to 9 points more of the valence edge, in one made the lowest empty state another band's, and moved the d states' centre up by up to 0.4 eV and the anion's p down by up to 0.6 in the five where those were compared, while another choice of orbitals often changes a share by 10 to 60% of itself."}, "notes": ["Our DFT code projects the states on free atoms' orbitals, made orthogonal by Löwdin's method, and our own script averages over energy, so counts and shares are approximate.", "A shell's centre is the mean energy of the middle 80% of its filled states, over all its element's atoms, and its marks are the means around their 10% and 90% points. Its count includes its share of the bonds, so a formally empty shell has one too.", "What a shell has below the lowest energy that is counted, as in the 2s bands of N, O and F, is left out, so its count can be short.", "Energies are from the valence-band top, and states are counted down to −12 eV. A shell may have gaps between its marks, so its centre is a mean and needn't be a level. Weight in a distant band can pull a mark far out, and the centre too.", "The U lowers the filled states of the shell that it acts on and raises the empty ones, so these figures depend on its size.", "The shares of the highest filled and the lowest empty state are means over any states that are degenerate with them. Those within 0.3 eV can differ, since a flatter band nearby can outweigh that state.", "The rest of the states lies in shells that aren't named, such as most elements' outer s, or in no orbital, as between the atoms. Most metals' empty p shells aren't projected on, so their neighbours' counts and shares take in part of that weight.", "The empty d shell of Ca is projected on for the shares, and not for the counts.", "The d shell of Ca is wide enough to take in part of the neighbours' states, so its weight in the filled states can be too high.", "The remaining notes are on the crystal's structure and ground state.", "In our tests on oxides of divalent Mn or Ni, the gap in r²SCAN with a U was mostly too narrow, by up to 1.8 eV.", "r²SCAN+U can choose the wrong magnetic order, or give one to a crystal that really has none."], "structure": {"cell": {"a": 9.734, "c": 8.09}, "sites": [["Ca", "3a", 0, 0, 0], ["Mn", "9d", 0.534, 0, 0], ["C", "3b", 0, 0, 0.5], ["C", "9e", 0.4629, 0, 0.5], ["O", "9e", 0.5949, 0, 0.5], ["O", "9e", 0.868, 0, 0.5], ["O", "18f", -0.0008, 0.2003, 0.8244]], "relaxed_in": "r²SCAN+U (U = 1.7 eV on Mn)", "starting_structure": "a calculated one from the Alexandria database"}, "values": {"filled_shells": {"Mn 3d": {"electrons_per_atom": 5.2, "centre_eV": -2.32, "lower_mark_eV": -5.0, "upper_mark_eV": -0.5}, "C 2p": {"electrons_per_atom": 1.4, "centre_eV": -7.37, "lower_mark_eV": -8.1, "upper_mark_eV": -5.8}, "O 2p": {"electrons_per_atom": 4.9, "centre_eV": -4.55, "lower_mark_eV": -8.6, "upper_mark_eV": -1.7}}, "shares_within_0.3_eV_of_the_valence_band_top_percent": {"Mn 3d": 48, "O 2p": 48, "C 2p": 1, "the rest": 2}, "shares_within_0.3_eV_of_the_conduction_band_bottom_percent": {"C 2p": 34, "Mn 3d": 31, "O 2p": 17, "Ca 3d": 4, "the rest": 14}, "shares_of_the_highest_filled_state_percent": {"O 2p": 54, "Mn 3d": 42, "C 2p": 2, "the rest": 1}, "shares_of_the_lowest_empty_state_percent": {"C 2p": 34, "Mn 3d": 27, "O 2p": 14, "Ca 3d": 4, "the rest": 21}}, "ground_state": {"method": "r²SCAN+U", "program": "our DFT code", "energy_above_hull_meV_per_atom": 15, "magnetic_order": "antiferromagnetic"}, "run_times": {"this_property": ["Our DFT code, r²SCAN+U single point with density of states, 2 runs (40 atoms, 60 k-points, 480-point k-mesh for the density of states, spin-polarised): 5.1 to 5.4 min each on 16 vCPUs (AMD EPYC).", "Of these, the runs added for the analysis of the shells (methods run: r²SCAN+U) used 87 vCPU-minutes.", "Of these, the runs added for the analysis of the band edges (methods run: r²SCAN+U) used 82 vCPU-minutes.", "A calculation may also rest on runs that weren't added for it."]}}